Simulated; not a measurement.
{"formula": "Ba2PdPt3Ga4", "space_group": "P-4m2", "property": "relaxed structure and formation energy", "method": {"name": "r²SCAN", "program": "our DFT code", "known_error": "On alloys and other crystals with few anions or none in our tests, it missed measured formation enthalpies by 0.05 eV per atom and volumes by 1.5% on average. Its competing phases and elements may have used any of our builds. Put on one zero, their energies agreed within 0.13 meV per atom in nine of ten, but about one magnetic run in fifty ended in another state."}, "notes": ["A learned potential took the relaxation's first steps, and DFT finished it. No distortion of lower symmetry was looked for, except any that an order of spins or orbitals brings, so the crystal may be unstable against one.", "The values with spin–orbit coupling rest on a further run, with no atom moved. All the others leave it out. In our tests on six compounds, our DFT code and VASP differed by 0.01 eV per atom on average in the coupling's effect on the formation energy.", "The hull is built from a list of measured and predicted phases of these elements, in the same method. Most of those were relaxed by a learned potential and then loosely by DFT, which in a few left the potential's cell as it was.", "In our tests the cohesive energies of 22 transition metals missed by 0.4 eV per atom on average, and a compound carries its elements' errors in proportion.", "The states at the Fermi level are averaged over about 0.1 eV.", "A label such as Pt1 counts that element's sites, in the structure's order.", "The formation energy is relative to bcc Ba, fcc Pd (ferromagnetic in r²SCAN, unlike the real metal; the moments lower that metal by about 10 meV per Pd atom), fcc Pt and α-Ga.", "Our list of phases has no other structure of this formula, so none was compared."], "values": {"formation_energy_eV_per_atom": -0.849, "energy_above_hull_meV_per_atom": 26, "cohesive_energy_eV_per_atom": 4.51, "band_gap_eV": 0.0, "states_at_fermi_level_per_eV_per_atom": 0.52, "unenhanced_sommerfeld_coefficient_mJ_per_K2_per_mol_of_atoms": 1.22, "density_g_per_cm3": 9.83, "volume_Å3_per_atom": 21.03, "magnetic_order": "none", "formation_energy_with_spin_orbit_eV_per_atom": -0.829, "band_gap_with_spin_orbit_eV": 0.0, "states_at_fermi_level_with_spin_orbit_per_eV_per_atom": 0.51, "dimensions_of_bonding": 3, "is_polar": false, "nearest_neighbours_Å": {"Pd–Ga": 2.56, "Pt–Ga": 2.56, "Ba–Pd": 3.4}, "neighbours": {"Ba": "2 Pd at 3.40 Å, 6 Pt (2 at 3.40 and 4 at 3.46 Å) and 8 Ga (4 at 3.45 and 4 at 3.46 Å)", "Pd": "4 Ga at 2.56 Å, 4 Pt at 3.19 Å and 4 Ba at 3.40 Å", "Pt1": "4 Ga at 2.56 Å, 4 Pd at 3.19 Å and 4 Ba at 3.40 Å", "Pt2": "5 Ga (4 at 2.60 and 1 at 2.66 Å) and 4 Ba at 3.46 Å", "Ga1 and Ga2": "4 Pt at 2.60 Å, 4 Ga at 3.19 Å and 4 Ba at 3.45 Å", "Ga3": "2 Pd at 2.56 Å, 3 Pt (2 at 2.56 and 1 at 2.66 Å) and 4 Ba at 3.46 Å"}, "lowest_mixture_of_other_formulas": [{"formula": "BaPt2Ga2", "space_group": "P2_1/c", "share_of_atoms": 0.75, "formation_energy_eV_per_atom": -0.92, "structure_is_from": "the Materials Project"}, {"formula": "BaPd2Ga2", "space_group": "P2_1/c", "share_of_atoms": 0.25, "formation_energy_eV_per_atom": -0.739, "structure_is_by_analogy": true}], "energy_above_that_mixture_meV_per_atom": 26}, "structure": {"cell": {"a": 4.515, "c": 10.317}, "sites": [["Ba", "2g", 0, 0.5, 0.2465], ["Pd", "1a", 0, 0, 0], ["Pt", "1b", 0.5, 0.5, 0], ["Pt", "2g", 0, 0.5, 0.6245], ["Ga", "1c", 0.5, 0.5, 0.5], ["Ga", "1d", 0, 0, 0.5], ["Ga", "2g", 0, 0.5, 0.8824]], "relaxed_in": "r²SCAN", "before_relaxation": {"source": "a calculated one from the Alexandria database", "space_group": "P-4m2", "cell": {"a": 4.559, "c": 10.403}, "sites": [["Ba", "2g", 0, 0.5, 0.2461], ["Pd", "1a", 0, 0, 0], ["Pt", "1b", 0.5, 0.5, 0], ["Pt", "2g", 0, 0.5, 0.6243], ["Ga", "1c", 0.5, 0.5, 0.5], ["Ga", "1d", 0, 0, 0.5], ["Ga", "2g", 0, 0.5, 0.8815]]}}, "notes_on_the_results": {"notes": ["No lower state came from starting with parallel spins."]}, "run_times": {"relaxation_and_ground_state": ["The learned potential PET-MAD, first guess at the structure, which DFT may not use (10 atoms): 13 s on 4 vCPUs (Intel Xeon).", "Our DFT code, r²SCAN single point, 5 runs (10 atoms): from 16 s (144 k-points, light settings) to 29 s (432 k-points) on 4 vCPUs (AMD EPYC), summing to 2.0 min.", "Our DFT code, r²SCAN relaxation, 2 runs (10 atoms, 5 steps): 16 s (192 k-points) and 30 s (432 k-points) on 16 vCPUs (AMD EPYC).", "Our DFT code, r²SCAN single point with band energies (10 atoms, 216 k-points, bands at 121 k-points): 14 s on 16 vCPUs (AMD EPYC).", "Our DFT code, r²SCAN single point with density of states (10 atoms, 147 k-points, 1,176-point k-mesh for the density of states): 18 s on 16 vCPUs (AMD EPYC).", "Our DFT code, r²SCAN+SOC single point with density of states (10 atoms, 147 k-points, 1,176-point k-mesh for the density of states): 39 s on 16 vCPUs (AMD EPYC).", "Together these used 40 vCPU-minutes."]}}